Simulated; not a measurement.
{"formula": "Gd3ONSe2", "space_group": "C2/m", "property": "infrared spectrum", "method": {"name": "r²SCAN, from the harmonic vibrations at Γ and the Born charges, with those charges from Berry phases, and with the electronic permittivity in HSE06", "program": "dft", "known_error": "In our tests of r²SCAN on 200 measured infrared and Raman lines of 41 crystals, half of the frequencies were within 1.6% and nine in ten within 7%, soft ones worst, but no intensity was compared with a measurement; none of those tests was on a magnet."}, "notes": ["By symmetry, the optical modes are 14Ag + 7Bg, seen in Raman spectra alone; and 6Au + 12Bu, seen in infrared spectra alone.", "Only a few kinds of bond are examined in naming a mode's motion, so it may also stretch others.", "The lines are at their harmonic, transverse frequencies. Stability away from Γ wasn't calculated. Intensities are areas, averaged over directions and for a mole of the formula as it's written. A relative one has the largest as 100, and is null where symmetry forbids the line. Brackets give the direction of the field that is absorbed. Only the main shares of the kinetic energy are given.", "The remaining notes are on the crystal's structure and ground state.", "The gap in r²SCAN is typically 20 to 30% too narrow, by our tests.", "r²SCAN can choose the wrong magnetic order, or give one to a crystal that really has none."], "caution": "Some of these results are doubtful; see the notes after them.", "structure": {"cell": {"a": 15.625, "b": 3.953, "c": 9.8, "beta": 97.49}, "sites": [["Gd", "4i", 0.0448, 0, 0.2611], ["Gd", "4i", 0.1963, 0, 0.6745], ["Gd", "4i", 0.3912, 0, 0.054], ["O", "4i", 0.4647, 0, 0.8608], ["N", "4i", 0.0972, 0, 0.8115], ["Se", "4i", 0.2124, 0, 0.1504], ["Se", "4i", 0.3714, 0, 0.5267]], "relaxed_in": "r²SCAN", "starting_structure": "a calculated one from the Materials Project"}, "values": {"infrared_active_lines": 18, "strongest_line_cm-1": 334, "its_intensity_km_per_mol": 1386, "total_intensity_km_per_mol": 5767, "highest_polar_longitudinal_frequency_cm-1": 649, "lines": [{"frequency_cm-1": 59, "symmetry": "Bu (⊥ b)", "relative_intensity": 4, "raman_active": false, "kinetic_energy": "Se 87%"}, {"frequency_cm-1": 59, "symmetry": "Ag", "relative_intensity": null, "raman_active": true, "kinetic_energy": "Gd 75%, Se 22%"}, {"frequency_cm-1": 70, "symmetry": "Bg", "relative_intensity": null, "raman_active": true, "kinetic_energy": "Gd 91%"}, {"frequency_cm-1": 72, "symmetry": "Bg", "relative_intensity": null, "raman_active": true, "kinetic_energy": "Gd 68%, Se 32%"}, {"frequency_cm-1": 80, "symmetry": "Ag", "relative_intensity": null, "raman_active": true, "kinetic_energy": "Gd 73%, Se 25%"}, {"frequency_cm-1": 83, "symmetry": "Au (∥ b)", "relative_intensity": 2, "raman_active": false, "kinetic_energy": "Gd 85%"}, {"frequency_cm-1": 85, "symmetry": "Ag", "relative_intensity": null, "raman_active": true, "kinetic_energy": "Gd 59%, Se 40%"}, {"frequency_cm-1": 103, "symmetry": "Ag", "relative_intensity": null, "raman_active": true, "kinetic_energy": "Gd 58%, Se 40%"}, {"frequency_cm-1": 103, "symmetry": "Bu (⊥ b)", "relative_intensity": 0, "raman_active": false, "kinetic_energy": "Gd 88%"}, {"frequency_cm-1": 110, "symmetry": "Bg", "relative_intensity": null, "raman_active": true, "kinetic_energy": "Gd 91%"}, {"frequency_cm-1": 113, "symmetry": "Au (∥ b)", "relative_intensity": 0, "raman_active": false, "kinetic_energy": "Gd 83%, Se 16%"}, {"frequency_cm-1": 121, "symmetry": "Ag", "relative_intensity": null, "raman_active": true, "kinetic_energy": "Gd 67%, Se 32%"}, {"frequency_cm-1": 123, "symmetry": "Bu (⊥ b)", "relative_intensity": 5, "raman_active": false, "kinetic_energy": "Gd 65%, Se 33%"}, {"frequency_cm-1": 136, "symmetry": "Bu (⊥ b)", "relative_intensity": 3, "raman_active": false, "kinetic_energy": "Gd 83%, Se 15%"}, {"frequency_cm-1": 138, "symmetry": "Bg", "relative_intensity": null, "raman_active": true, "kinetic_energy": "Se 86%"}, {"frequency_cm-1": 141, "symmetry": "Au (∥ b)", "relative_intensity": 4, "raman_active": false, "kinetic_energy": "Se 78%, Gd 22%"}, {"frequency_cm-1": 147, "symmetry": "Bu (⊥ b)", "relative_intensity": 4, "raman_active": false, "kinetic_energy": "Se 61%, Gd 39%"}, {"frequency_cm-1": 148, "symmetry": "Au (∥ b)", "relative_intensity": 18, "raman_active": false, "kinetic_energy": "Se 68%, Gd 32%"}, {"frequency_cm-1": 153, "symmetry": "Bg", "relative_intensity": null, "raman_active": true, "kinetic_energy": "Se 69%, Gd 31%"}, {"frequency_cm-1": 154, "symmetry": "Ag", "relative_intensity": null, "raman_active": true, "kinetic_energy": "Se 74%, Gd 26%"}, {"frequency_cm-1": 167, "symmetry": "Ag", "relative_intensity": null, "raman_active": true, "kinetic_energy": "Se 51%, Gd 48%"}, {"frequency_cm-1": 167, "symmetry": "Bu (⊥ b)", "relative_intensity": 6, "raman_active": false, "kinetic_energy": "Se 67%, Gd 33%"}, {"frequency_cm-1": 171, "symmetry": "Ag", "relative_intensity": null, "raman_active": true, "kinetic_energy": "Se 75%, Gd 24%"}, {"frequency_cm-1": 178, "symmetry": "Bu (⊥ b)", "relative_intensity": 25, "raman_active": false, "kinetic_energy": "Gd 51%, Se 48%"}, {"frequency_cm-1": 179, "symmetry": "Ag", "relative_intensity": null, "raman_active": true, "kinetic_energy": "Gd 82%, Se 16%"}, {"frequency_cm-1": 187, "symmetry": "Ag", "relative_intensity": null, "raman_active": true, "kinetic_energy": "Gd 78%, Se 22%"}, {"frequency_cm-1": 201, "symmetry": "Bu (⊥ b)", "relative_intensity": 4, "raman_active": false, "kinetic_energy": "Gd 72%, Se 25%"}, {"frequency_cm-1": 303, "symmetry": "Bg", "relative_intensity": null, "raman_active": true, "kinetic_energy": "O 68%, N 27%", "motion": "stretches Gd–O"}, {"frequency_cm-1": 334, "symmetry": "Au (∥ b)", "relative_intensity": 100, "raman_active": false, "kinetic_energy": "O 61%, N 33%", "motion": "stretches Gd–O"}, {"frequency_cm-1": 355, "symmetry": "Bu (⊥ b)", "relative_intensity": 5, "raman_active": false, "kinetic_energy": "O 81%", "motion": "stretches Gd–O"}, {"frequency_cm-1": 373, "symmetry": "Ag", "relative_intensity": null, "raman_active": true, "kinetic_energy": "O 87%", "motion": "stretches Gd–O"}, {"frequency_cm-1": 403, "symmetry": "Au (∥ b)", "relative_intensity": 6, "raman_active": false, "kinetic_energy": "N 64%, O 35%", "motion": "stretches Gd–N"}, {"frequency_cm-1": 404, "symmetry": "Ag", "relative_intensity": null, "raman_active": true, "kinetic_energy": "O 54%, N 44%", "motion": "stretches Gd–O and Gd–N"}, {"frequency_cm-1": 407, "symmetry": "Bu (⊥ b)", "relative_intensity": 87, "raman_active": false, "kinetic_energy": "O 71%, N 23%", "motion": "stretches Gd–O"}, {"frequency_cm-1": 407, "symmetry": "Bg", "relative_intensity": null, "raman_active": true, "kinetic_energy": "N 70%, O 29%", "motion": "stretches Gd–N"}, {"frequency_cm-1": 463, "symmetry": "Bu (⊥ b)", "relative_intensity": 80, "raman_active": false, "kinetic_energy": "N 67%, O 26%", "motion": "stretches Gd–N"}, {"frequency_cm-1": 506, "symmetry": "Ag", "relative_intensity": null, "raman_active": true, "kinetic_energy": "O 51%, N 45%", "motion": "stretches Gd–O and Gd–N"}, {"frequency_cm-1": 580, "symmetry": "Ag", "relative_intensity": null, "raman_active": true, "kinetic_energy": "N 93%", "motion": "stretches Gd–N"}, {"frequency_cm-1": 586, "symmetry": "Bu (⊥ b)", "relative_intensity": 62, "raman_active": false, "kinetic_energy": "N 88%", "motion": "stretches Gd–N"}]}, "ground_state": {"method": "r²SCAN", "program": "dft", "energy_above_hull_meV_per_atom": 1, "magnetic_order": "antiferromagnetic", "kind_of_order_is_decided_in_this_method": false}, "notes_on_the_results": {"notes": ["Those differ slightly, which adds to the error of any difference between the runs, and can by itself fail a check.", "The field's k-mesh was a little too coarse. So HSE06's response is corrected by half of the change that PBEsol shows from that mesh to a converged one, since HSE06's electronic permittivity changed by about that share in our tests. Uncorrected, the mean electronic permittivity is 5.83. In our tests HSE06's electronic permittivity was 5% below the measured one in MnO, and 7 to 25% below PBEsol+U's in four oxides.", "The second strongest line, at 407 cm⁻¹, is 87% as strong as the strongest, so a small error could make them change places.", "The Born charges, as means over directions and each element's atoms, are 3.82 for Gd, −2.93 for O, −3.67 for N and −2.44 for Se. A line's dipole needn't follow from the mean Born charges, since their principal values run from 2.80 to 5.23 for Gd, from −4.54 to −3.12 for N and from −2.91 to −1.77 for Se.", "The remaining notes are on the crystal's structure and ground state.", "The magnetic order is undecided, since the lowest states are too close to rank with confidence."]}, "run_times": {"this_property": ["r²SCAN finite-difference Γ-point phonons with their ground state (28 atoms, 40 k-points, spin-polarised): 24 min on 16 vCPUs (AMD EPYC).", "r²SCAN single point with Berry-phase polarisation, 29 runs (28 atoms, 128 k-points, spin-polarised): 47 s to 7.6 min each on 16 vCPUs (AMD EPYC), summing to 89 min.", "HSE06 single point (28 atoms, 12 k-points, spin-polarised): 72 s on 16 vCPUs (AMD EPYC).", "HSE06 DFPT permittivity and Born charges with their ground state (28 atoms, 12 k-points, spin-polarised): 76 min on 32 vCPUs (AMD EPYC).", "PBEsol single point (28 atoms, 24 k-points, spin-polarised): 30 s on 4 vCPUs (AMD EPYC).", "PBEsol single point (28 atoms, 80 k-points, spin-polarised): 25 s on 16 vCPUs (AMD EPYC).", "PBEsol single point with band energies, 2 runs (28 atoms, 80 k-points, spin-polarised): 29 s (bands at 5 k-points) and 56 s (bands at 62 k-points) on 16 vCPUs (AMD EPYC).", "PBEsol DFPT permittivity and Born charges with their ground state (28 atoms, 12 k-points, spin-polarised): 9.8 min on 16 vCPUs (AMD EPYC).", "PBEsol DFPT permittivity and Born charges with their ground state (28 atoms, 40 k-points, further k-points of its own for the field's response, spin-polarised): 5.2 min on 16 vCPUs (AMD EPYC).", "Together these used 75 vCPU-hours."]}}